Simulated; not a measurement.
{"formula": "BaCaBe2(BO3)2F2", "space_group": "P-3c1", "property": "refractive index and optical absorption", "method": {"name": "r²SCAN by independent particles, moved to HSE06's gap, without excitons, local fields, phonons or spin–orbit coupling", "program": "dft", "known_error": "In our tests on 54 crystals with direct gaps over 1.2 eV, it missed the refractive index measured below the gap by 3% on average, while Abbe numbers were about a quarter too high, and absorption near the edge was often only half the measured."}, "notes": ["The onsets share the error of HSE06's gap. In our tests on 19 crystals other than halides to which it gave over 6 eV, HSE06 missed the measured gap, mostly an edge of absorption, by 0.65 eV on average, and was usually too narrow.", "The remaining notes are on the crystal's structure and ground state.", "The gap in r²SCAN is typically 20 to 30% too narrow, by our tests."], "structure": {"cell": {"a": 4.69, "c": 16.041}, "sites": [["Ba", "2a", 0, 0, 0.25], ["Ca", "2b", 0, 0, 0], ["Be", "4d", "1/3", "2/3", 0.1226], ["B", "4d", "1/3", "2/3", 0.4024], ["O", "12g", 0.024, 0.3922, 0.4038], ["F", "4d", "1/3", "2/3", 0.2231]], "relaxed_in": "r²SCAN", "starting_structure": "a calculated one from the Open Quantum Materials Database"}, "values": {"refractive_index_at_long_wavelengths": 1.64, "electronic_permittivity": 2.67, "refractive_index_at_589_nm": 1.65, "refractive_index_at_589_nm_by_polarisation": {"across c": 1.66, "along c": 1.63}, "birefringence_at_long_wavelengths": 0.032, "birefringence_at_589_nm": 0.033, "abbe_number": 79, "onset_of_direct_absorption_at_1_per_μm_eV": 8.19, "onset_above_band_gap_eV": 0.33, "onset_of_direct_absorption_at_10_per_μm_eV": 8.6, "direct_absorption_at_589_nm_per_μm": 0, "efficiency_of_an_ideal_solar_cell_0.5_μm_thick_by_direct_absorption_percent": 0.0}, "ground_state": {"method": "r²SCAN", "program": "dft", "energy_above_hull_meV_per_atom": 0, "magnetic_order": "none"}, "notes_on_the_results": {"notes": ["Every transition is moved up by 1.08 eV, which makes the least direct gap 7.99 eV, as in HSE06. The band gap in HSE06 is 7.87 eV, and without phonons nothing is absorbed between the two.", "The transition across r²SCAN's least direct gap, at Γ, is weak: its Kane energy 2|p|²/m is 0.53 eV, as a mean over polarisations (0.80 across c and 0.00 along c). That is summed over the 2 transitions within about 0.03 eV of the lowest. The first transition at that point whose mean Kane energy is 1 eV or more lies 0.51 eV higher.", "Some polarisation reaches 1 per μm at 8.14 eV, and at 8.43 eV all of them do, a spread of 0.29 eV. By axis, it is first reached at 8.14 eV across c and 8.43 eV along c.", "Up to 15 eV, the mean ε₂, smoothed by 0.1 eV, has peaks of 3.4 at 9.4 eV, 2.9 at 10.3 eV, 3.3 at 12.5 eV and 2.3 at 14.4 eV."]}, "run_times": {"this_property": ["HSE06 single point with band energies (28 atoms, 36 k-points, bands at 3 k-points): 44 s on 16 vCPUs (Intel Xeon).", "r²SCAN single point with independent-particle optics (28 atoms, 72 k-points, 181 bands, k·p interpolation between the k-points): 38 s on 4 vCPUs (AMD EPYC).", "r²SCAN single point with independent-particle optics (28 atoms, 72 k-points, 1 k-point for the optics, 76 empty bands): 12 s on 4 vCPUs (AMD EPYC).", "Together these used 15 vCPU-minutes."]}}